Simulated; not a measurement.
{"property": "hyperfine couplings of a paramagnetic defect, as ESR and ENDOR would see them", "host": "wurtzite GaN", "formula": "GaN", "defect": "an interstitial Ru", "symbol": "Ru_i", "charge": 1, "spin_S": "1/2", "method": "Every coupling is calculated by DFT, and not measured, in the plane-wave PAW program VASP 6.6.1 (a patched build), with the tensors as in Szász, Hornos, Marsman and Gali (Phys. Rev. B 88, 075202). Each is under its method's name: the screened hybrid HSE06; DD-PBE0, an unscreened hybrid with a share of 1/ε∞ = 0.184 of exact exchange (with ε∞ from r²SCAN in our DFT code); the meta-GGA r²SCAN; or the GGA PBEsol. With less exact exchange a trapped carrier tends to spread further. The cell has 156 sites, on r²SCAN's lattice from our DFT code, with one mean-value k-point, a cutoff of 405 eV and the PAW files Ga_d_GW, N and Ru_sv_GW. The starting structure and the spin came from an earlier search over sites, shapes and spins, in r²SCAN and HSE06 in our DFT code. HSE06 relaxed it at that spin, aiming at forces under 0.05 eV/Å. Each method was then made self-consistent at that one structure and spin, from HSE06's orbitals. To show the one k-point's error, which is probably smaller in the hybrids, PBEsol was also run on a 2×2×2 Monkhorst–Pack mesh. The contact term includes VASP's perturbative term for the core's polarisation at N and Ru, which VASP finds with a GGA's potential in every method. It leaves out the frozen core's polarisation at Ga. The calculation is scalar-relativistic, with no spin–orbit coupling, and so has no g shift and no orbital term. It has no vibrations either. Nuclear spins, moments and abundances are from EasySpin's table, after Stone (IAEA INDC(NDS)-0658 and 0650).", "lab_check": "For transition-metal guests' own nuclei, the method missed its check against 28 measured couplings: HSE06's median error in a coupling's size was 39%, with 8 within 30%. DD-PBE0's was 39%, r²SCAN's 51% and PBEsol's 48%. Even the 16 d³ and d⁵ ions of V to Fe, which have little orbital moment, were all too small in size in HSE06, by 30 to 57%. The 5 d⁷ and d⁸ ions of Co, Ni and Cu, whose orbital term is left out, were all too large, by 15 to 216%. For nuclei other than transition-metal guests' own, the method passed its check against 73 measured couplings of 45 centres: HSE06's median error in a coupling's size was 7%, with 65 within 30%. DD-PBE0's was 7%, r²SCAN's 10% and PBEsol's 19%. HSE06's median error in 16 measured quadrupole couplings' sizes was 8%, and 58 of 71 centres had the point group of their source's model. Signs weren't checked, and many of the measured values were read from abstracts or from others' tables. Another 8 measured centres have no finished calculation.", "known_error": "In tests in HSE06 on a few centres, the largest coupling of the atom with the most spin changed by up to 7% in a cell twice as large (5 centres, in SiC, AlN, Si₃N₄ and HfO₂), by up to 3% with a higher cutoff and finer grids (9 centres), and by under 1% when relaxed further (10). In the first two of those tests, weaker couplings changed by up to 11% and 6%. All of those were at the Γ point. For five more centres in smaller cells of InGaZnO₄, In₂O₃ and ZnO, three of them at a mean-value point, the higher cutoff and finer grids changed none by over 4%. In narrower gaps the spin reaches further, and the errors are larger: for Se⁺ in Si, in PBEsol, 512 sites on a mesh changed the nearest Si's coupling by about 20%, and a weaker one by over a factor of two. Each PAW file was tested on a few small radicals or free ions, against all-electron X2C in PySCF in the same functional, with the coupling's operator by our own code. Each isotope below has VASP's error in a for the worst test with s-like spin, and for the worst with pure p or d spin, whose a comes from polarisation alone, where there was such a test. Those errors are percentages of the all-electron HSE06 value, and a positive one lies on the side away from zero. With p or d spin, much of r²SCAN's and PBEsol's difference from HSE06 in a is this error in the core's treatment, so b and the atoms' spins compare the functionals more fairly. The field gradients weren't tested in that way. Quadrupole couplings of B, Zn, Ga, Ge and In may be somewhat off. Searching 47 defects again, with three times the random moves, found a state that was over 0.1 eV lower at 5 of their 154 stable charges (3%), all in oxides.", "definitions": "Couplings are for H = S·A·I, with the state's whole spin S, and include the sign of the isotope's magnetic moment. The isotropic part a is the contact term. The axial part b is half of the dipolar principal value of largest size, so an axial tensor has a + 2b along its axis and a − b across it. At g = 2, 28.0 MHz splits a line by 1 mT. Vzz is the electric field gradient's principal value of largest size, and η is |Vxx − Vyy|/|Vzz|. In the methods other than HSE06, b and Vzz are from the principal values whose axes lie nearest to HSE06's. An atom's spin is the net spin, in electrons, of all the space that is nearer to it than to any other atom, so a vacancy's is shared among its neighbours. The parts by angular momentum are those within its PAW sphere, which misses much of a diffuse orbital and can take in some of a neighbour's. Places are in Å from the defect's middle. They and the axes are in the Cartesian frame of the primitive cell below. A small v is a vacancy.", "notes": ["In the search this charge was never the lowest, at any Fermi level in the gap, so it would be seen only out of equilibrium, as after light or irradiation.", "Spin lies in the d shell of Ru. Except in high-spin d⁵ and octahedral d³, the missing orbital term can change its couplings by up to a factor of three, or even their sign.", "A list of an atom's neighbours stops at twelve, so more can lie within its range of lengths.", "The quadrupole coupling of Ru may be somewhat off, through its PAW file."], "structure_in_HSE06": {"in_words": "One Ru lies between the sites, with 6 N at 2.21 to 2.50 Å and 6 Ga at 2.28 to 2.69 Å.", "atoms_as_element_x_y_z_spin": ["Ru 0.00 0.00 0.00 0.74", "N 0.03 1.85 1.20 -0.01", "N 1.63 -0.90 1.19 -0.01", "Ga -1.84 -1.06 -0.82 0.00", "N 0.01 -1.81 -1.38 0.00", "N -1.56 0.92 -1.38 0.00", "Ga 0.11 2.08 -0.93 0.00", "Ga 1.86 -0.94 -0.93 0.00", "N -1.70 -0.98 1.24 0.08", "N 1.73 1.00 -1.50 0.12", "Ga -0.01 -1.87 1.85 0.00", "Ga -1.63 0.93 1.85 0.00", "Ga 1.68 0.97 1.86 0.00"]}, "spin_on_all_atoms_by_element": {"HSE06": {"Ga": 0.04, "N": 0.22, "Ru": 0.74}, "DD-PBE0": {"Ga": 0.05, "N": 0.23, "Ru": 0.72}, "r²SCAN": {"Ga": 0.06, "N": 0.23, "Ru": 0.71}, "PBEsol": {"Ga": 0.09, "N": 0.29, "Ru": 0.62}, "PBEsol on the mesh": {"Ga": 0.08, "N": 0.29, "Ru": 0.63}}, "isotopes": {"¹⁰¹Ru": {"I": "5/2", "γ/2π_MHz/T": -2.195, "Q_barn": 0.46, "natural_abundance_percent": 17.06, "tests_on_radicals": {"with pure d spin": {"all_electron_a_in_HSE06_MHz": 149, "VASP's_error_percent": {"HSE06": 1, "r²SCAN": 4, "PBEsol": 0}}}}, "⁶⁹Ga": {"I": "3/2", "γ/2π_MHz/T": 10.248, "Q_barn": 0.171, "natural_abundance_percent": 60.108, "tests_on_radicals": {"with s-like spin": {"all_electron_a_in_HSE06_MHz": 1783, "VASP's_error_percent": {"HSE06": -1, "r²SCAN": -3, "PBEsol": 0}}, "with pure p spin": {"all_electron_a_in_HSE06_MHz": -310, "VASP's_error_percent": {"HSE06": 22, "r²SCAN": 31, "PBEsol": 5}}, "VASP's_error_in_b_in_HSE06_percent": -2}}, "¹⁴N": {"I": "1", "γ/2π_MHz/T": 3.078, "Q_barn": 0.02044, "natural_abundance_percent": 99.632, "tests_on_radicals": {"with s-like spin": {"all_electron_a_in_HSE06_MHz": 127, "VASP's_error_percent": {"HSE06": 2, "r²SCAN": 13, "PBEsol": 5}}, "with pure p spin": {"all_electron_a_in_HSE06_MHz": 26.2, "VASP's_error_percent": {"HSE06": 6, "r²SCAN": 67, "PBEsol": 22}}, "VASP's_error_in_b_in_HSE06_percent": 3}}}, "about_the_shells": "No symmetry was imposed on the runs. The approximate point group has those of the crystal's operations that keep the nearby atoms within 0.07 Å (0.2 Å in a flexible network, if its bonds match), and the main spins and their couplings within 15%, in HSE06 or on a mesh if one was run. Spins and tensors are averaged over it, since the supercell and its k-point often have less symmetry than the defect. Where they split like nuclei by more than that, the group found is too low. A shell is the nuclei of one element that lie about as far from the defect's middle and whose principal values match within about 5% of the largest, by symmetry or by chance. Its values are their mean, and its place, neighbours and axis are those of one of them. Only the defect's own atoms, those with the most spin and the most strongly coupled are given, and none that lies nearly as close to the defect's image in the next cell. The values are for one frozen structure, whose spin can be gathered on fewer atoms than ESR finds. A real centre that hops or tunnels between like distortions shows their average, and one on another of the host's sites may differ.", "approximate_point_group": "Cs", "shells": [{"nucleus": "¹⁰¹Ru", "count": 1, "role": "the defect's own and the one with the most spin in HSE06", "place_Å": "0.00 0.00 0.00", "neighbours": "6 N at 2.21 to 2.50 Å and 6 Ga at 2.28 to 2.69 Å", "spin_on_each_atom": {"HSE06": 0.736, "DD-PBE0": 0.719, "r²SCAN": 0.708, "PBEsol": 0.622, "PBEsol on the mesh": 0.632}, "spin_in_its_sphere_in_HSE06": {"s": 0.005, "p": 0.001, "d": 0.706}, "isotropic_a_MHz": {"HSE06": 40.6, "DD-PBE0": 36.9, "r²SCAN": 53.5, "PBEsol": 6.75, "PBEsol on the mesh": 8.68}, "core's_part_of_a_in_HSE06_MHz": 19.0, "axial_b_MHz": {"HSE06": -30.8, "DD-PBE0": -30.4, "r²SCAN": -27.3, "PBEsol": -27.8, "PBEsol on the mesh": -28.3}, "principal_values_in_HSE06_MHz": [76.0, 66.8, -20.9], "axis_of_b_in_HSE06": "0.71 0.41 -0.57", "quadrupole_coupling_eQVzz/h_MHz": {"HSE06": -102, "DD-PBE0": -101, "r²SCAN": -93.4, "PBEsol": -91.6, "PBEsol on the mesh": -94.0}, "η_in_HSE06": 0.23}, {"nucleus": "⁶⁹Ga", "count": 1, "place_Å": "-3.26 -1.88 1.86", "from_the_nearest_atom_with_the_most_spin_Å": 4.2, "neighbours": "4 N at 1.90 to 1.94 Å", "spin_on_each_atom": {"HSE06": 0.024, "DD-PBE0": 0.025, "r²SCAN": 0.027, "PBEsol": 0.028, "PBEsol on the mesh": 0.028}, "spin_in_its_sphere_in_HSE06": {"s": 0.011, "p": 0.016, "d": 0.001}, "isotropic_a_MHz": {"HSE06": 209, "DD-PBE0": 220, "r²SCAN": 258, "PBEsol": 271, "PBEsol on the mesh": 269}, "axial_b_MHz": {"HSE06": 10.9, "DD-PBE0": 11.2, "r²SCAN": 11.5, "PBEsol": 11.7, "PBEsol on the mesh": 11.7}, "principal_values_in_HSE06_MHz": [230, 198, 198], "axis_of_b_in_HSE06": "0.84 0.48 -0.26", "quadrupole_coupling_eQVzz/h_MHz": {"HSE06": 1.53, "DD-PBE0": 1.67, "r²SCAN": 1.62, "PBEsol": 2.85, "PBEsol on the mesh": 2.62}, "η_in_HSE06": 0.84}, {"nucleus": "¹⁴N", "count": 1, "place_Å": "1.73 1.00 -1.50", "from_the_nearest_atom_with_the_most_spin_Å": 2.5, "neighbours": "4 Ga at 1.92 to 2.03 Å and 1 Ru at 2.50 Å", "spin_on_each_atom": {"HSE06": 0.125, "DD-PBE0": 0.127, "r²SCAN": 0.132, "PBEsol": 0.135, "PBEsol on the mesh": 0.136}, "spin_in_its_sphere_in_HSE06": {"s": 0.02, "p": 0.077}, "isotropic_a_MHz": {"HSE06": 60.8, "DD-PBE0": 62.6, "r²SCAN": 70.2, "PBEsol": 72.0, "PBEsol on the mesh": 70.3}, "core's_part_of_a_in_HSE06_MHz": -4.88, "axial_b_MHz": {"HSE06": 5.61, "DD-PBE0": 5.67, "r²SCAN": 5.74, "PBEsol": 5.68, "PBEsol on the mesh": 5.74}, "principal_values_in_HSE06_MHz": [72.0, 55.4, 55.0], "axis_of_b_in_HSE06": "0.68 0.39 -0.62", "quadrupole_coupling_eQVzz/h_MHz": {"HSE06": -0.35, "DD-PBE0": -0.35, "r²SCAN": -0.35, "PBEsol": -0.4, "PBEsol on the mesh": -0.38}, "η_in_HSE06": 0.98}, {"nucleus": "¹⁴N", "count": 1, "place_Å": "-1.70 -0.98 1.24", "from_the_nearest_atom_with_the_most_spin_Å": 2.33, "neighbours": "4 Ga at 1.90 to 2.07 Å and 1 Ru at 2.33 Å", "spin_on_each_atom": {"HSE06": 0.08, "DD-PBE0": 0.082, "r²SCAN": 0.085, "PBEsol": 0.089, "PBEsol on the mesh": 0.088}, "spin_in_its_sphere_in_HSE06": {"s": 0.014, "p": 0.046}, "isotropic_a_MHz": {"HSE06": 43.8, "DD-PBE0": 44.7, "r²SCAN": 50.4, "PBEsol": 50.4, "PBEsol on the mesh": 48.9}, "core's_part_of_a_in_HSE06_MHz": -2.77, "axial_b_MHz": {"HSE06": 3.48, "DD-PBE0": 3.54, "r²SCAN": 3.6, "PBEsol": 3.64, "PBEsol on the mesh": 3.67}, "principal_values_in_HSE06_MHz": [50.8, 40.4, 40.3], "axis_of_b_in_HSE06": "0.73 0.42 -0.53", "quadrupole_coupling_eQVzz/h_MHz": {"HSE06": 0.66, "DD-PBE0": 0.69, "r²SCAN": 0.67, "PBEsol": 0.82, "PBEsol on the mesh": 0.82}, "η_in_HSE06": 0.18}, {"nucleus": "⁶⁹Ga", "count": 1, "place_Å": "1.65 0.95 -3.44", "from_the_nearest_atom_with_the_most_spin_Å": 3.93, "neighbours": "4 N at 1.93 to 1.95 Å", "spin_on_each_atom": {"HSE06": 0.01, "DD-PBE0": 0.01, "r²SCAN": 0.011, "PBEsol": 0.013, "PBEsol on the mesh": 0.013}, "spin_in_its_sphere_in_HSE06": {"s": 0.002, "p": 0.005, "d": 0.001}, "isotropic_a_MHz": {"HSE06": 38.0, "DD-PBE0": 43.0, "r²SCAN": 52.8, "PBEsol": 67.2, "PBEsol on the mesh": 60.8}, "axial_b_MHz": {"HSE06": 4.17, "DD-PBE0": 4.38, "r²SCAN": 4.55, "PBEsol": 5.0, "PBEsol on the mesh": 5.02}, "principal_values_in_HSE06_MHz": [46.3, 34.1, 33.6], "axis_of_b_in_HSE06": "0.30 0.17 0.94", "quadrupole_coupling_eQVzz/h_MHz": {"HSE06": -5.65, "DD-PBE0": -5.61, "r²SCAN": -5.56, "PBEsol": -5.63, "PBEsol on the mesh": -5.56}, "η_in_HSE06": 0.67}, {"nucleus": "⁶⁹Ga", "count": 1, "place_Å": "-1.84 -1.06 -0.82", "from_the_nearest_atom_with_the_most_spin_Å": 2.28, "neighbours": "4 N at 1.83 to 2.08 Å and 1 Ru at 2.28 Å", "spin_on_each_atom": {"HSE06": -0.004, "DD-PBE0": -0.003, "r²SCAN": -0.003, "PBEsol": -0.002, "PBEsol on the mesh": -0.002}, "spin_in_its_sphere_in_HSE06": {"s": -0.002, "p": -0.002, "d": -0.001}, "isotropic_a_MHz": {"HSE06": -41.3, "DD-PBE0": -39.7, "r²SCAN": -33.2, "PBEsol": -28.1, "PBEsol on the mesh": -30.9}, "axial_b_MHz": {"HSE06": 0.97, "DD-PBE0": 0.97, "r²SCAN": 0.85, "PBEsol": 0.96, "PBEsol on the mesh": 1.0}, "principal_values_in_HSE06_MHz": [-43.0, -41.4, -39.3], "quadrupole_coupling_eQVzz/h_MHz": {"HSE06": -69.8, "DD-PBE0": -69.7, "r²SCAN": -69.5, "PBEsol": -69.4, "PBEsol on the mesh": -69.4}, "η_in_HSE06": 0.14}, {"nucleus": "⁶⁹Ga", "count": 2, "place_Å": "0.11 2.08 -0.93", "from_the_nearest_atom_with_the_most_spin_Å": 2.28, "neighbours": "4 N at 1.84 to 2.14 Å and 1 Ru at 2.28 Å", "spin_on_each_atom": {"HSE06": 0.001, "DD-PBE0": 0.002, "r²SCAN": 0.002, "PBEsol": 0.005, "PBEsol on the mesh": 0.005}, "spin_in_its_sphere_in_HSE06": {"s": -0.001, "p": -0.002, "d": 0.001}, "isotropic_a_MHz": {"HSE06": -25.0, "DD-PBE0": -16.9, "r²SCAN": 1.77, "PBEsol": 25.6, "PBEsol on the mesh": 20.5}, "axial_b_MHz": {"HSE06": 3.18, "DD-PBE0": 3.07, "r²SCAN": 3.01, "PBEsol": 2.57, "PBEsol on the mesh": 2.55}, "principal_values_in_HSE06_MHz": [-30.7, -25.7, -18.7], "axis_of_b_in_HSE06": "-0.37 -0.64 0.67", "quadrupole_coupling_eQVzz/h_MHz": {"HSE06": -68.8, "DD-PBE0": -68.7, "r²SCAN": -68.5, "PBEsol": -68.3, "PBEsol on the mesh": -68.4}, "η_in_HSE06": 0.36}, {"nucleus": "⁶⁹Ga", "count": 2, "place_Å": "0.02 3.70 1.80", "from_the_nearest_atom_with_the_most_spin_Å": 4.12, "neighbours": "4 N at 1.94 to 1.95 Å", "spin_on_each_atom": {"HSE06": 0.002, "DD-PBE0": 0.002, "r²SCAN": 0.002, "PBEsol": 0.002, "PBEsol on the mesh": 0.002}, "spin_in_its_sphere_in_HSE06": {"s": 0.001, "p": 0.001}, "isotropic_a_MHz": {"HSE06": 27.9, "DD-PBE0": 28.6, "r²SCAN": 30.5, "PBEsol": 26.4, "PBEsol on the mesh": 30.3}, "axial_b_MHz": {"HSE06": 0.92, "DD-PBE0": 0.94, "r²SCAN": 0.73, "PBEsol": 0.97, "PBEsol on the mesh": 1.0}, "principal_values_in_HSE06_MHz": [29.7, 27.0, 26.9], "axis_of_b_in_HSE06": "-0.10 0.95 0.28", "quadrupole_coupling_eQVzz/h_MHz": {"HSE06": 9.81, "DD-PBE0": 10.0, "r²SCAN": 10.0, "PBEsol": 11.0, "PBEsol on the mesh": 10.9}, "η_in_HSE06": 0.14}], "agreement_between_methods": {"about": "Each is against HSE06. The overlap is 1 − Σ|s − s′|/Σ(|s| + |s′|) over all atoms, and is 1 where their spins are the same. The counts and the mean are over the shells above that have a principal value of 5 MHz or more in HSE06, and the mean is of the changes' sizes, in the principal value whose axis lies nearest to that of HSE06's largest.", "DD-PBE0": {"overlap_of_the_atoms'_spins": 0.98, "shells_with_the_same_sign_of_a": "8 of 8", "same_strongest_shell": true, "mean_change_in_the_largest_principal_value_percent": 8}, "r²SCAN": {"overlap_of_the_atoms'_spins": 0.96, "shells_with_the_same_sign_of_a": "7 of 8", "same_strongest_shell": true, "mean_change_in_the_largest_principal_value_percent": 26}, "PBEsol": {"overlap_of_the_atoms'_spins": 0.89, "shells_with_the_same_sign_of_a": "7 of 8", "same_strongest_shell": true, "mean_change_in_the_largest_principal_value_percent": 47}}, "host_crystal": {"space_group": "P6_3mc", "primitive_cell_Å": ["3.1839 0.0000 0.0000", "-1.5920 2.7574 0.0000", "0.0000 0.0000 5.1846"], "supercell_matrix": [[3, -1, 1], [-2, -3, 2], [1, -2, -2]], "nearest_image_Å": 12.6}, "run_times": ["a rough start in PBEsol or PBEsol+U, an HSE06 relaxation, and the couplings in HSE06 and then in the three other methods, and in PBEsol on a mesh, in VASP (157 atoms): 36,904 s on 32 vCPUs (AMD EPYC)."]}